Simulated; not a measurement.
{"formula": "Ti2I5Br", "space_group": "Amm2", "property": "magnetic ordering temperature, exchange couplings and magnons", "method": {"name": "r²SCAN+U+rVV10 (U = 1.4 eV on Ti) fit to collinear orders' energies, with a classical Monte Carlo", "program": "The DFT code and UppASD 6.0.2", "known_error": "On oxides and fluorides with a U it was mostly too low, and came within a quarter of the measured ordering temperature for 7 of 9 in our first test but only 1 of 11 in a second, where it gave 0.1 to 2 times the measured one, and it was far too high for a ferromagnetic iodide."}, "notes": ["These values belong to the calculated collinear order, which may well not be the real one, and another order would have others.", "The couplings are from the energies of collinear orders, with the relaxed crystal held. 13 runs were made, in cells of up to 16 atoms. The k-meshes have 16 to 36 points.", "The model leaves out anisotropy, which can hold a collinear order against a small gain.", "The Curie–Weiss temperature is much rougher than an ordering temperature, and can have the wrong sign where couplings compete.", "A coupling's neighbours are the number of such pairs that an atom of its first site has, on average.", "With the same couplings, quantum spins S would have mean-field and Curie–Weiss temperatures (S + 1)/S times as large as these classical ones.", "With a U the couplings and magnons may still be too strong. Classical spins order too low, which can hide that in the temperature.", "The values leave out spin–orbit coupling.", "The remaining notes are on the crystal's structure and ground state.", "In our tests on five chlorides and bromides, the gap in r²SCAN with a U was up to 1.5 eV too narrow.", "r²SCAN+U+rVV10 can choose the wrong magnetic order, or give one to a crystal that really has none.", "A U can give moments to a compound with one d electron that really has none, as it does the metal SrVO₃, and VO₂, whose ions really pair."], "caution": "Some of these results are doubtful; see the notes after them.", "values": {"neel_temperature_K": null, "mean_field_temperature_K": null, "curie_weiss_temperature_K": -234, "model_keeps_the_order": false, "magnon_bandwidth_meV": null, "mean_spins_with_what_they_induce_μB": {"Ti": 1.0}, "chief_couplings": [{"pair": "Ti–Ti", "distance_Å": 3.2, "neighbours": 1, "spins": "opposed", "J_meV": -51.0}, {"pair": "Ti–Ti", "distance_Å": 3.43, "neighbours": 1, "spins": "parallel", "J_meV": -18.9}, {"pair": "Ti–Ti", "distance_Å": 6.63, "neighbours": 2, "spins": "opposed", "J_meV": 4.6}]}, "structure": {"cell": {"a": 6.628, "b": 12.375, "c": 7.025}, "sites": [["Ti", "4c", 0.2586, 0, 0], ["I", "2a", 0, 0, 0.3177], ["I", "4d", 0, 0.1556, 0.833], ["I", "4e", 0.5, 0.1605, 0.1672], ["Br", "2b", 0.5, 0, 0.7091]], "relaxed_in": "r²SCAN+U+rVV10 (U = 1.4 eV on Ti)", "starting_structure": "a calculated one from the Open Quantum Materials Database"}, "ground_state": {"method": "r²SCAN+U+rVV10", "program": "dft", "energy_above_hull_meV_per_atom": 26, "magnetic_order": "antiferromagnetic"}, "notes_on_the_results": {"notes": ["They are fitted to E = −Σ J e·e over pairs of unit vectors, so a positive J favours parallel spins. There are 5 couplings, out to 7.1 Å, which take in those of longer bonds. Of the couplings, 2 are too small to tell from none, and taken as none. The fit misses the energies by 0.14 meV per spin, where those energies span 70 meV per spin. One of the orders lies 28 meV per spin below the calculated order.", "All of one atom's couplings add up to: Ti +22.9 meV. In such a sum each counts as positive where it favours this order. In the model, parallel spins lie 42 meV per spin above this order, with the structure held.", "Cooled in UppASD, the model ends in a spiral or canted state, 28 meV per spin below this order. That gain is 71.1% of the cooled state's energy. In that state the Ti–Ti pairs at 3.43 Å that are parallel in this order have a mean cosine of −1.00, and the Ti–Ti pairs at 6.63 Å that are opposed in this order have a mean cosine of +1.00.", "In a classical Monte Carlo (UppASD) the cooled state orders at 11 K, against 306 K in mean field. Since that state isn't the collinear order that was calculated, neither of its temperatures is given as a value. Its couplings of over a twentieth of the strongest join the spins only into chains. The Monte Carlo's figure then rests on what little holds the order together, and on the shape of the sample that was simulated, so it isn't given as a value. Whether and where the real crystal orders would also depend on quantum fluctuations and on the anisotropy, which is left out."]}, "run_times": {"this_property": ["r²SCAN+U+rVV10 single point, 8 runs (spin-polarised): from 51 s (8 atoms, 36 k-points) to 4.0 min (16 atoms, 24 k-points) on 4 vCPUs (Intel Xeon), summing to 14 min.", "r²SCAN+U+rVV10 single point, 5 runs (16 atoms, 18 k-points, spin-polarised): 16 to 40 s each on 16 vCPUs (Intel Xeon), summing to 2.5 min.", "UppASD, classical Heisenberg Monte Carlo temperature scan with the model's ground state (4 spins and 8 couplings per cell, supercells of some thousands of spins): 67 s on 16 vCPUs (Intel Xeon).", "Together these used 1.9 vCPU-hours."]}}